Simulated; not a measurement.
{"property": "capture of carriers at a defect's level", "host": "β-Si₃N₄", "formula": "Si3N4", "space_group": "P6_3/m", "defect": "Al on a site of Si next to Ti on a site of Si", "symbol": "Al_Si–Ti_Si", "level": "(-1/-2)", "series": ["Capture at the levels of Al_Si–Ti_Si in β-Si₃N₄", "Capture at the (-1/-2) level of Al_Si in β-Si₃N₄, alone and with a neighbouring defect", "Capture at the (-1/-2) level of Ti_Si in β-Si₃N₄, alone and with a neighbouring defect"], "method": "Every value is calculated by DFT, and not measured, in our plane-wave PAW DFT code. Each is under its method's name: the screened hybrid HSE06; DD-r²SCAN, which is r²SCAN with a share of 1/ε∞ = 0.248 of unscreened exact exchange; the middle-range hybrid HISS; or plain r²SCAN, whose gap is too narrow. The cell has 168 sites, on r²SCAN's lattice, with one mean-value k-point and smooth cutoffs centred on 480 eV (HSE06 and HISS) and 510 eV (DD-r²SCAN and r²SCAN). Each charge's start came from a search of many sites, shapes and spins in r²SCAN and HSE06, on an earlier build. HSE06 relaxed those starts. To find two states that a downhill path joins, one charge's structure is then given the other charge and relaxed. Each method relaxed both states at those spins, and followed each along the line through the minima, with closed shells kept unpolarised. Lower electronic states were searched for at both minima's structures, and not at the other points. The points take a looser SCF tolerance than the default, which moved a test's energy by under 0.2 meV. Where the carrier leaves its orbital on the defect, the difference of the two curves is extended as a straight line. Levels have Kumagai and Oba's correction (Phys. Rev. B 89, 195205), and count from that method's own band edges. The ions beyond the cell are added, as a second vibration that a point charge displaces, to the relaxation energies, Huang–Rhys factors, light, barriers and cross-sections. Cross-sections follow Alkauskas, Yan and Van de Walle (Phys. Rev. B 90, 075202), on each method's anharmonic curves. All take HSE06's electron–phonon coupling with the bands within 26 meV of the edge, uncorrected for the cell's charge, and a point charge's Sommerfeld factor at HSE06's harmonic mean mass. That analysis is by our own code. There is no spin–orbit coupling, dispersion term, vibrational entropy or narrowing of the gap by vibrations.", "lab_check": {"result": "This kind missed most of the marks that were set before it was compared with measurements. Only its levels passed. The figures are HSE06's, mostly for Si, Ge and GaN, and no gate oxide or silicon nitride was checked.", "levels": "Passed in HSE06 and DD-r²SCAN, and missed in the other two. 55 of 57 were found, and missed by 0.13 eV on average (10% of the gap), and by up to 0.67. DD-r²SCAN's missed by 0.13, HISS's by 0.18 and r²SCAN's by 0.28. Differences within a host missed by 0.14 eV, which is 90% of their mean size, though those over 0.2 eV had the right sign in 93% of pairs. The only three in oxides (Ga₂O₃ and ZnO) were all about 0.4 eV too shallow (34 to 71% of their depth). HSE06's gaps of GaN and AlN are 8% too narrow, and the other hybrids' 5 to 16% too wide. Oxides' gaps may be further off.", "relaxation_energies": "Missed. 20 were too large by 0.17 eV on average (53% of the measured mean), as an offset and not a factor, and the other hybrids' were larger still. In GaN about 0.07 eV of that comes from how the measured ones are defined. Changes within a host were good to 28%, and those over 0.1 eV had the right sign in 96% of pairs. Ten phonon energies were 37% too low, largely as they leave out the ions beyond the cell.", "light": "Missed. All 16 energies were too low, by 0.45 eV on average (17%; DD-r²SCAN's missed by 12% and HISS's by 11%) and by up to 1.3 in ZnO, though changes over 0.2 eV within a host all had the right sign. Ten widths in GaN were within 11% on average, but their order was unreliable.", "cross_sections": "Missed badly. 30 of 44 got a value. The 16 that release under three times their relaxation energy were off by a median factor of 10, and by up to 10⁵. The other 14 were off by a median factor of about 6,000, and by up to 10¹⁰ or more, nearly all too low, as were all 7 at attractive centres.", "barriers": "Missed. The cross-sections' own had a value for only 11, which missed by 0.02 eV on average, or as much as their size. Of the 16 classical barriers on the curves, 8 were under 0.1 eV, and the rest were 0.12 to 2.3 eV. So a high barrier or a small cross-section here doesn't show that the real capture is slow."}, "known_error": "A random sample, of 69 levels of 25 defects, was repeated in HSE06 in a cell about twice as large, at one k-point. In gaps over 2 eV the levels moved by 0.3% of the gap on average, the relaxation energies by 1.5% of their mean and the barriers by 5% of theirs. In narrower gaps those were 1.3%, 7% and 27%, the last mostly in a few cases. Cross-sections typically moved under twofold, but at worst by over 10⁵ (in Ge). By the later, fuller set of those repeats, about one in nine distances between the minima, and one in seven Huang–Rhys factors, moved by 10% or more. Searching 26 crossings in all coordinates changed their barriers by about 20% of their mean, and lowered 5 by over 0.1 eV. In a small cell, VASP's HSE06 repeated 172 sums of the two relaxation energies to 0.3% of their mean in the wider gaps, and to 0.5% in the narrower. In one more it ended in another electronic state, and was 55% higher. A barrier that rests on an extended curve is rough. Searching 61 defects again, with three times the random moves, found a lower state at 7 of their 183 stable charges (4%).", "definitions": "Q is the mass-weighted distance along the straight line from the higher charge's minimum (x = 0) to the lower's (x = 1). A charge's relaxation energy is its energy at the other's structure above its own minimum. Its phonon energy is from the cell's curvature along Q about that minimum, and its Huang–Rhys factor counts the phonons in its relaxation. A barrier on the curves is the least classical energy at which the two states meet, with the carrier at its band's edge. Tunnelling or a crossing off the line can make a real activation energy far lower, and a repulsive centre's field adds to it. Marcus's is (released − λ)²/4λ, for the mean relaxation energy λ, where the two are within twofold. A capture is inverted if it releases more than the final charge's relaxation energy. Light's energies are vertical ones, between the level and that band's edge. They're given where they lie in the gap and both charges keep the carrier on the defect, and don't show that it glows. A width is at half height, for a Gaussian. It takes one vibration along the line for all those in the cell, and so is narrower than they would give wherever soft and stiff ones both take part. A cross-section is for direct capture by many phonons alone, into one final structure, and is the coefficient over √(3kT/m), with the density-of-states mass. It leaves out capture through excited or hydrogen-like states, other vibrations, Auger capture and light, so a real one can be far larger. The carrier is taken to be in its band, though many oxides trap holes by themselves. A host's atom between the sites, with an empty site beside it, has sometimes just swung aside by about 1 Å, with its bonds whole. A small v is a vacancy.", "notes_with_values_in_HSE06_unless_they_name_another_method": ["Some of these results are doubtful; see the notes after them."], "band_gap_eV": {"HSE06": 5.77, "DD-r²SCAN": 6.95, "HISS": 6.62, "r²SCAN": 4.99}, "level_above_valence_band_eV": {"HSE06": 4.28, "DD-r²SCAN": 4.72, "HISS": 4.5, "r²SCAN": 3.86}, "distance_between_the_minima_u½Å": {"HSE06": 1.04, "DD-r²SCAN": 0.99, "HISS": 0.96, "r²SCAN": 1.14}, "longest_move_of_an_atom_Å": {"HSE06": 0.09, "DD-r²SCAN": 0.09, "HISS": 0.1, "r²SCAN": 0.11}, "part_of_each_relaxation_energy_from_ions_beyond_the_cell_eV": 0.21, "states": [{"charge": -1, "net_spin_μB": 0, "structure_in_HSE06": "One Al lies on a 4-fold site of Si, with 4 N at 1.83 to 1.84 Å. One Ti lies on a 4-fold site of Si, with 4 N at 1.82 to 1.89 Å. Those two atoms are 3.12 Å apart.", "relaxation_energy_eV": {"HSE06": 0.76, "DD-r²SCAN": 0.8, "HISS": 0.84, "r²SCAN": 0.73}, "phonon_energy_meV": {"HSE06": 67, "DD-r²SCAN": 73, "HISS": 78, "r²SCAN": 59}, "Huang_Rhys_factor": {"HSE06": 9.9, "DD-r²SCAN": 9.7, "HISS": 9.7, "r²SCAN": 10.0}}, {"charge": -2, "net_spin_μB": 1, "structure_in_HSE06": "One Al lies on a 4-fold site of Si, with 4 N at 1.80 to 1.85 Å. One Ti lies on a 4-fold site of Si, with 4 N at 1.91 to 1.95 Å. Those two atoms are 3.16 Å apart.", "relaxation_energy_eV": {"HSE06": 0.74, "DD-r²SCAN": 0.79, "HISS": 0.83, "r²SCAN": 0.69}, "phonon_energy_meV": {"HSE06": 64, "DD-r²SCAN": 70, "HISS": 74, "r²SCAN": 56}, "Huang_Rhys_factor": {"HSE06": 10.0, "DD-r²SCAN": 9.9, "HISS": 10.0, "r²SCAN": 10.0}}], "electron_capture": {"reaction": "Al_Si–Ti_Si(-1) + e⁻ → Al_Si–Ti_Si(-2)", "centre": "repulsive", "energy_released_eV": {"HSE06": 1.49, "DD-r²SCAN": 2.23, "HISS": 2.13, "r²SCAN": 1.13}, "barrier_on_the_curves_eV": {"r²SCAN": 0.08}, "Marcus's_barrier_eV": {"HSE06": 0.18, "DD-r²SCAN": 0.65, "HISS": 0.5, "r²SCAN": 0.06}, "emitted_light_eV": {"HSE06": 0.74, "DD-r²SCAN": 1.44, "HISS": 1.29, "r²SCAN": 0.44}, "its_width_at_0_K_eV": {"HSE06": 0.58, "DD-r²SCAN": 0.61, "HISS": 0.64}, "absorbed_light_that_frees_the_carrier_eV": {"HSE06": 2.25, "DD-r²SCAN": 3.03, "HISS": 2.97, "r²SCAN": 1.86}, "direct_multiphonon_cross_section_at_300_K_cm²": {"HSE06": 8.2e-19, "DD-r²SCAN": 1.7e-21, "HISS": 1.2e-20, "r²SCAN": 5.7e-18}, "its_range_among_the_hybrids_in_decades": 2.7, "in_HSE06": {"coupling_eV_per_u½Å": 0.064, "coupling_taken_at": "Al_Si–Ti_Si(-2)", "Sommerfeld_factor_at_300_K": 0.0019, "coefficient_at_300_K_cm³_per_s": 1.1e-11, "cross_section_cm²": {"150 K": 1e-19, "450 K": 2.6e-18}, "its_activation_energy_near_300_K_eV": 0.07}}, "hole_capture": {"reaction": "Al_Si–Ti_Si(-2) + h⁺ → Al_Si–Ti_Si(-1)", "centre": "attractive", "energy_released_eV": {"HSE06": 4.28, "DD-r²SCAN": 4.72, "HISS": 4.5, "r²SCAN": 3.86}, "barrier_on_the_curves_eV": {"HSE06": "over 2.5", "DD-r²SCAN": "over 2.5", "HISS": "over 2.5", "r²SCAN": "over 2.5"}, "Marcus's_barrier_eV": {"HSE06": "over 2.5", "DD-r²SCAN": "over 2.5", "HISS": "over 2.5", "r²SCAN": "over 2.5"}, "emitted_light_eV": {"HSE06": 3.52, "DD-r²SCAN": 3.92, "HISS": 3.66, "r²SCAN": 3.13}, "its_width_at_0_K_eV": {"HSE06": 0.59, "DD-r²SCAN": 0.62, "HISS": 0.64, "r²SCAN": 0.56}, "absorbed_light_that_frees_the_carrier_eV": {"HSE06": 5.03, "DD-r²SCAN": 5.51, "HISS": 5.33, "r²SCAN": 4.55}, "doubts_on_the_cross_section": "In HSE06 the capture releases over three times its relaxation energy, where one vibration gives far too little, and other routes usually take over. An attractive centre often captures much faster through its hydrogen-like states.", "direct_multiphonon_cross_section_at_300_K_cm²": {"HSE06": "under 1e-24", "DD-r²SCAN": "under 1e-24", "HISS": "under 1e-24", "r²SCAN": "under 1e-24"}, "in_HSE06": {"coupling_eV_per_u½Å": 0.0085, "coupling_taken_at": "Al_Si–Ti_Si(-1)", "Sommerfeld_factor_at_300_K": 41.0}}, "agreement_between_methods": {"the_level_lies": {"in the gap's upper half": "HSE06, DD-r²SCAN, HISS and r²SCAN"}, "the_lower_barrier_on_the_curves_is": {"the electron's": "HSE06, DD-r²SCAN, HISS and r²SCAN"}, "the_electron's_capture_is": {"inverted": "HSE06, DD-r²SCAN, HISS and r²SCAN"}, "the_hole's_capture_is": {"inverted": "HSE06, DD-r²SCAN, HISS and r²SCAN"}, "range_of_λ_among_the_hybrids_as_percent_of_its_mean": 10}, "atoms_in_HSE06": {"orbital_that_takes_the_carrier": "By Löwdin's projections at x = 0.5 and one k-point, which can make like atoms differ, it has 79% on Ti1 (mostly d), and 1% on the half of the atoms that is furthest from the defect.", "bonds_and_near_distances_that_change_most_Å_from_-1_to_-2": ["N1–Ti1 1.815 → 1.912", "N6–Ti1 1.886 → 1.946", "N5–Ti1 1.882 → 1.940", "N7–Ti1 1.892 → 1.949", "Si2–N7 1.709 → 1.671", "Si1–N1 1.687 → 1.650"], "columns": "atom | place at x = 0, in Å from the defect's middle | move to x = 1, in Å | moments at x = 0 and 1, in μB | Bader charges likewise", "nearest_atoms": ["Al1 | 0.14 -1.37 0.74 | -0.01 0.02 -0.03 | 0.00 0.00 | 2.51 2.51", "Ti1 | -0.14 1.37 -0.74 | -0.02 0.09 0.01 | 0.00 0.77 | 2.14 1.88", "N1 | 0.10 -0.43 -0.84 | -0.04 -0.01 0.00 | 0.00 0.02 | -2.06 -2.21", "N2 | 1.58 -2.48 0.73 | -0.01 0.00 0.01 | 0.00 0.00 | -2.40 -2.40", "N3 | -1.34 -2.44 0.72 | 0.01 -0.02 0.01 | 0.00 0.00 | -2.40 -2.40", "N4 | 0.11 -0.37 2.29 | 0.01 -0.01 0.01 | 0.00 0.00 | -2.41 -2.41", "N5 | 1.63 2.02 -0.73 | 0.06 0.04 0.01 | 0.00 0.01 | -2.15 -2.24", "N6 | -0.99 1.82 -2.36 | -0.01 0.03 -0.08 | 0.00 0.02 | -2.17 -2.27", "N7 | -0.99 1.80 0.89 | -0.01 0.04 0.09 | 0.00 0.02 | -2.17 -2.27", "Si1 | 0.12 -1.39 -2.22 | -0.01 0.02 0.02 | 0.00 0.01 | 3.19 3.18", "Si2 | -0.10 1.30 2.27 | 0.00 0.00 0.02 | 0.00 0.01 | 3.20 3.20"]}, "curves_in_HSE06": {"columns": "x | Q in u½Å | the cell's energy in eV above its own minimum, of Al_Si–Ti_Si(-1) | of Al_Si–Ti_Si(-2). Brackets mark a point that the curve leaves out, as one charge's electrons are changing their state there or before it, and a dash one that wasn't obtained.", "points": ["-2.02 | -2.11 | 2.610 | (4.865)", "-1.50 | -1.57 | 1.409 | 3.406", "-1.00 | -1.04 | 0.609 | 2.176", "-0.49 | -0.52 | 0.146 | 1.211", "0.00 | 0.00 | 0.000 | 0.539", "0.25 | 0.26 | 0.036 | 0.302", "0.50 | 0.52 | 0.143 | 0.133", "0.75 | 0.78 | 0.317 | 0.033", "1.00 | 1.04 | 0.558 | 0.000", "1.51 | 1.58 | 1.247 | 0.137", "2.08 | 2.17 | 2.287 | 0.594", "2.66 | 2.78 | 3.659 | 1.392", "3.29 | 3.44 | 5.424 | 2.590"]}, "host_crystal": {"primitive_cell_Å": ["0.0000 0.0000 -2.9061", "3.8027 -6.5865 0.0000", "-7.6055 0.0000 0.0000"], "supercell_matrix": [[0, 2, 1], [0, 1, -1], [-4, -1, 0]], "nearest_image_Å": 13.2, "means_over_directions_in_r²SCAN": {"optical_permittivity": 4.02, "static_permittivity": 7.75, "mean_longitudinal_optical_phonon_meV": 130}, "masses_of_one_band_and_valley_in_HSE06": {"electron": {"density_of_states": 0.71, "harmonic_mean": 0.47}, "hole": {"density_of_states": 1.0, "harmonic_mean": 0.96}}}, "notes_on_the_results": {"notes_with_values_in_HSE06_unless_they_name_another_method": ["In the search for starts this pair at -2 lay above its separated parts at every Fermi level, so there it isn't bound, and would last only while they can't move."]}, "run_times": ["HSE06 relaxation and search for lower electronic states in our DFT code, 3 runs (168 atoms): 20 to 28 s each on one H100.", "HSE06 in our DFT code: both charges' relaxations, the points of both curves, and the searches for lower electronic states (168 atoms): 154 s on one H100.", "HSE06 relaxation of the perfect supercell, and band edges in the primitive cell, in our DFT code (168 atoms): 27 s on one H200.", "HSE06 electron–phonon couplings with the band edges in our DFT code (168 atoms): 115 s on one H100.", "DD-r²SCAN in our DFT code: both charges' relaxations, the points of both curves, and the searches for lower electronic states (168 atoms): 193 s on one H100.", "DD-r²SCAN relaxation of the perfect supercell, and band edges in the primitive cell, in our DFT code (168 atoms): 17 s on one H200.", "HISS in our DFT code: both charges' relaxations, the points of both curves, and the searches for lower electronic states (168 atoms): 203 s on one H100.", "HISS relaxation of the perfect supercell, and band edges in the primitive cell, in our DFT code (168 atoms): 37 s on one H200.", "r²SCAN in our DFT code: both charges' relaxations, the points of both curves, and the searches for lower electronic states (168 atoms): 635 s on 32 vCPUs (AMD EPYC 9755).", "r²SCAN relaxation of the perfect supercell, and band edges in the primitive cell, in our DFT code (168 atoms): 12 s on 32 vCPUs (AMD EPYC)."]}